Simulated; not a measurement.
{"film": "Ru", "face": "Ru(0001)", "precursor": "Ru(EtCp)(dmpd)", "co_reactants": ["O2", "H2"], "abbreviations": {"dmpd": "2,4-dimethylpentadienyl, C7H11", "Hdmpd": "2,4-dimethyl-1,3-pentadiene, C7H12", "EtCpH": "1-ethylcyclopentadiene, C7H10", "EtCp": "ethylcyclopentadienyl, C7H9"}, "about": "A calculated cycle of thermal atomic layer deposition (ALD), in growth on one face of the film itself, so it says nothing of nucleation on another material. Its values are calculated, and use a measurement only where they say so. The precursor and the process may never have been tried, and volatility wasn't calculated. * marks an adsorbed species, (g) a gas and (s) a solid. Formulas show which atoms are joined, and no multiple bonds.", "caveat": "In rev-vdW-DF2's tests of this slab with Cl, CO and an adatom, a finer k-mesh than the energies' moved an energy of adsorption by up to 0.01 eV (0.5%), a wider cell (where the site was the same) by 0.01 eV (0.6%), and more held layers by 0.07 eV (3.3%), where the percentages are of those energies' mean size.", "series": ["Thermal ALD on Ru(0001) with O2 and then H2, in which the metal's precursor changes", "Thermal ALD on Ru(0001) from Ru(EtCp)(dmpd), in which the co-reactant changes", "Thermal ALD from Ru(EtCp)(dmpd) and O2 and then H2, in which the film or its face changes"], "conditions": "Ru(EtCp)(dmpd) at 10 Pa for 2 s, then O2 at 100 Pa for 10 s, then H2 at 100 Pa for 10 s, each followed by 5 s in vacuum.", "method": {"slab": "The slab was cut from the crystal at rev-vdW-DF2's lattice (a = 2.711, c = 4.276 Å), and is 6.4 Å thick, with its lowest 50% of atoms held.", "dft": "Plane-wave PAW DFT in our DFT code. Each adsorbed fragment and each step was calculated alone on a slab about 11 to 14 Å wide. Learned potentials proposed poses and paths, and rev-vdW-DF2 gave the structures and the adsorbates' harmonic vibrations. r²SCAN+rVV10, optB88-vdW and RPBE are single points on those. optB88-vdW is close kin to rev-vdW-DF2, so their agreement shows little. RPBE has no dispersion, and can leave a molecule unbound on those structures, which acts as a false barrier to its landing, so its kinetics means little for bulky precursors.", "network": "The steps were listed by rule: the loss of each ligand, the scissions of small fragments, chosen transfers of H and of ligands, and the ways to volatile products. A step outside that list may be faster. A metal complex or silane that any of our cycles doses is taken only in the pose in which it lands, even where a step makes it on the face. Some have a form that is lower by 0.2 to about 2 eV, so such a step can be far too slow. A larger ligand breaks down only by the one or two routes that a rough search with the learned potential PET-MAD found easiest, and takes H in one order. That choice matters: for one Ru precursor, adding other cycles' carbon fragments cut the growth 7 to 600 times, and the precursor's own deposition thousands of times.", "rates": "Harmonic transition-state theory, on the adsorbates' own modes less a saddle's lowest, with those under 50 cm⁻¹ raised to that, and ideal gases with their full entropy. There's no tunnelling, and equivalent paths count once. Diffusion and a molecule's landing in its adsorbed state are assumed to have no barrier. An atom joins or leaves a solid, with no barrier, as a bare adatom. On a flat face a lone one usually lies well above the solid, so the last ligand may leave more easily at a real step or island. A metal atom can also do so with one of the face's O, as at a kink, and in a further run with one halogen. Either can give etching, which may or may not be real. Where DFT's layers of a compound film's own elements, or of Al or Zn, gather into islands, atoms also pass straight between those and the solids, which can speed etching as well as growth, though a step's values are a lone adatom's. Other atoms first have to leave theirs.", "simulation": "Our own mean-field rate equations, with 15 sites a nm² and nothing fitted to measurements, ran from the clean face for up to 100 cycles. Residues can go on building up for thousands, so even a growth that isn't marked as still changing may later fall, or stop. By-products never return, one with a metal, Si or B but no C or H leaves no faster than its vapour pressure in that functional allows (where it isn't also a reactant, and the calculated solids and 100 Pa of O2 can make it up; RPBE's is often many powers of ten above the others', and can give false etching), and the face keeps its structure. In a cycle, residues stay on top and block the face, and a solid that their chemical potentials favour is only noted. The precursor was also run by itself, on the steps that all its cycles on this face share, and once more with its metal's carbides, nitrides, oxides and phosphides free to grow and one atomic layer of the film within reach. Any carbon of its own can also become graphite, with no barrier, in a third such run, and in no other. In those three its own O, and its N except on a nitride, are crowded as its other fragments are. No other solid has a surface of its own, so the model can miss the growth of an oxide that ends a real window. The cycles ended sooner only where they repeated exactly, or were very slow to integrate. Any others are marked as still changing if their deposit varied by over 5% plus 0.005 atoms a nm² in the last 30, unless they swing. A swing's mean can depend on the time steps. Bare foreign adatoms that are under 1e-20 a site name no solid, unless the face also holds islands of them, or bare carbon chains.", "crowding": "A fragment's binding weakens as in DFT's layers of it, or of one with the same two or more atoms other than H, and steeply beyond the densest, which a small cell can make too sharp for a large ligand. Any other, and NH3, is raised by the layer's spreading pressure times its van der Waals footprint, and if it's volatile by at most its binding. Any attraction in DFT's layers is left out, unless single atoms gather into islands. A gas with a calculated vapour pressure counts as volatile above 1e-4 Pa, a sharp switch that can itself start or stop the growth. Only this cycle's own layers lend their curves, so another cycle on this face may crowd the same fragment differently. A molecule that may lie on top of the layer takes almost no room, so one that evaporates slowly can pile up past a layer. A metal complex's saddle is raised as its reactants are, and any other by the mean of its two sides. There are no hydrogen bonds between unlike species, so NH3 and H2O are hindered too much. In 5678 of our rev-vdW-DF2 calculations of a fragment or a saddle in a layer of another, made after this rule was chosen, the mean rise was 0.52 eV, and 0.80 eV by this rule, whose mean error was 0.50 eV (77% of the rises' mean size). 40% of those layers were of O, CO, Cl or F, and 75% on pure metals. A full layer can jam, since a step's products need their whole size in it, which can give a false lack of growth. Growth can be very sensitive to those sizes: making one residue 7% smaller cut one cycle's a hundredfold, and giving fragments that differ only in H their own sizes, in place of one, moved some onsets by over 200 K, in several functionals alike. The model also assumes that H crowds only H, that bare metal atoms crowd only each other, that a co-reactant's own O, N, halogen, Si, B, Al or Zn species crowd only each other (but for O beside a halide or oxide precursor), and that all the rest crowd each other. In DFT's layers those groups do crowd each other. The assumption stands in for a real layer's defects and for reactions on top of it, so the groups' amounts can add up to more than a real face holds. One further run has a single group. Where a layer was calculated in two cells, and its lone fragment binds more strongly in the wider one than in the narrower, that gain is left out, as is any smaller repulsion."}, "checks_against_measurements": ["This model missed our pass mark against published processes (70% of each outcome right, and temperatures within 50 K, better than guessing their median and 75% in order). So did an earlier version, whose cases guided its changes. It ran at its own doses, on flat faces, and is fitted to no case, but wasn't built blind to any. Growth counted, self-limited or not, at any temperature that the paper tried, unless one foreign solid stayed favoured. The figures are rev-vdW-DF2's. Its new cases are too few for a pass. Of 6 processes that grew the metal, it grew it in 3, but all of those are just old cases with one more dose. In 6 that grew an oxide or a nitride, it grew no metal, but nothing else either. For 7 precursors, its temperatures of decomposition were a mean 219 K from the published ones (42% of the absolute temperature; +162 K with its sign), or 120 K (23%; +40 K) if their carbon can become graphite, against 85 K for guessing their median. Many of the published ones are only upper bounds, and one is disputed. On the old cases, which are no test of the changes, it grew the metal in 19 of the 24 that did (RPBE in 4, and rev-vdW-DF2 in 2 if every adsorbate crowds every other), and wrongly in 3 of the 11 that didn't. It was off by 78 K (16%; +58 K) in 18 lowest reported temperatures of growth, against 47 K for guessing, and by 267 K (50%; +255 K) in 8 of decomposition, or 126 K (24%; +37 K) with graphite, against 86 K. Temperatures outside 50 to 650 °C count as those ends, and without graphite 9 of the 15 precursors didn't decompose below 650 °C. Most of the processes that grew the metal burn the ligands of Ru, Rh or Ir, and none confirms the model's growth from a chloride, or of a silicide or an aluminide.", "Against the tabulated enthalpies of 26 whole reactions of 12 precursors (halides, carbonyls and RuO₄), for each molecule of precursor, the mean absolute error was 1.57 eV (47% of the mean size) in rev-vdW-DF2, 1.59 (47%) in r²SCAN+rVV10, 1.94 (57%) in optB88-vdW and 1.76 (52%) in RPBE. Every one was too far uphill in every method, so the methods' spread doesn't show this error. VASP repeated three of them in all but RPBE, and was a further 0.05 to 0.36 eV uphill (2% to 13% of the error). In rev-vdW-DF2, 93 differences between them of over 0.3 eV (5.1 on average) were 15% off, and 95% had the right sign. So rev-vdW-DF2 missed our pass mark (0.5 eV and 15%). For 3 that burn two precursors' ligands, the mean absolute error was 5.53 eV (8.9% of the mean size) in rev-vdW-DF2, 4.46 (7.1%) in r²SCAN+rVV10, 5.67 (9.1%) in optB88-vdW and 4.88 (7.8%) in RPBE. So rev-vdW-DF2 missed our pass mark (the same).", "Against 15 barriers of small molecules on Ru, Rh, Ir and NiAl, derived from measurements (three are those of functionals that match molecular beams, one of them RPBE), the mean absolute error was 0.41 eV (46% of the mean size) in rev-vdW-DF2, 0.50 (55%) in r²SCAN+rVV10, 0.35 (39%) in optB88-vdW and 0.16 (18%) in RPBE. On average rev-vdW-DF2 put the 7 from the gas 0.56 eV (77%) too low, the 5 splittings on the surface 0.29 eV (31%) too low and the 3 recombinations 0.28 eV (22%) too high. In rev-vdW-DF2, 29 differences between them of over 0.2 eV (0.87 on average) were 58% off, and 86% had the right sign. So rev-vdW-DF2 missed our pass mark (0.2 eV and 25%, with differences under 50% off and 85% right in sign). RPBE met it. Trends between faces are barely tested. No measured case had a halogen, a precursor or a large ligand, or was on Mo or a silicide.", "Against 9 binding energies of H, O and small molecules on Ru, Rh and Ir, derived from measurements, the mean absolute error was 0.33 eV (29% of the mean size) in rev-vdW-DF2, 0.49 (43%) in r²SCAN+rVV10, 0.33 (29%) in optB88-vdW and 0.29 (25%) in RPBE. In rev-vdW-DF2, all of them were too strong. RPBE's error is mostly that of NH₃ and two alkanes, which it binds too weakly or not at all. In rev-vdW-DF2, 7 differences between them of over 0.2 eV (0.61 on average) were 25% off, and 100% had the right sign. So rev-vdW-DF2 missed our pass mark (0.2 eV and 25%, with differences under 50% off and 85% right in sign). Trends between faces are barely tested. No measured case had a halogen, a precursor or a large ligand, or was on Mo or a compound."], "this_network": {"fragments": 129, "steps": {"with a saddle": 217, "with no saddle on their lowest proposed path": 4, "with an estimated top": 6}, "layers": 12}, "how_steps_are_given": "Each functional's list is the reaction energy and the barrier (electronic, in eV), and log10 of the rate constant per second at 200, 300 and 400 °C. All are for the bare face, and count from reactants that lie apart, so crowding changes them. A rate is the constant times each reactant's coverage, and a landing's is for one site at its dose's pressure. The bonds and the prefactor are rev-vdW-DF2's, and the prefactor goes with the electronic barrier at 300 °C. The lists of fastest steps rank only scissions, chosen transfers and desorption, and not additions or most other reverse steps, which may be faster.", "cycle": {"simulation": "rev-vdW-DF2's at 300 °C", "outcome": "self-limited growth", "its last cycle's balance for each Ru atom, to two figures, without traces but with side reactions, which an endless supply of gas can make huge": "Ru(EtCp)(dmpd)(g) + 19 O2(g) → Ru(s) + 14 CO2(g) + 0.21 H2(g) + 9.8 H2O(g)", "route": "One closed route along that cycle's net flows, for one unit of Ru. Others run beside it, so its net reaction needn't be the balance. On balance this route takes up no H2.", "net": {"reaction": "Ru(EtCp)(dmpd)(g) + 19 O2(g) → Ru(s) + 14 CO2(g) + 10 H2O(g)", "electronic energy, and free energy at 200, 300 and 400 °C with each gas at 1 bar, in eV": {"rev-vdW-DF2": [-78.53, -80.5, -81.0, -81.51], "r²SCAN+rVV10": [-77.64, -79.61, -80.11, -80.63], "optB88-vdW": [-78.51, -80.48, -80.98, -81.5], "RPBE": [-77.59, -79.56, -80.06, -80.57]}, "agreement": "The functionals agree on the sign at 300 °C, where they differ by up to 0.94 eV, or 1% of its mean size.", "by_other_methods": {"about": "Enthalpy at 298 K, partly from measurement. The gases and the solid's free atoms are in each method, in Gaussians, with rev-vdW-DF2's vibrations. The atoms condense by their elements' measured enthalpies of sublimation (CRC Handbook, 2000), and a compound forms from its elements in rev-vdW-DF2. It has no spin–orbit coupling, whose lowering of a heavy atom would put deposition further downhill. No rate or simulation uses it. Against the tabulated enthalpies of 12 reductions of gaseous halides and oxides by H₂, the mean absolute error was 0.46 eV (20% of the mean size) in ωB97M-V, 0.55 (23%) in ωB97M(2) and 0.35 (15%) in CCSD(T). So ωB97M-V missed our pass mark (0.5 eV and 15%). On the 26 reactions by which the slabs' methods were checked, the mean absolute error was 0.72 eV (21% of the mean size) in ωB97M-V, 0.85 (25%) in ωB97M(2) and 0.32 (9.4%) in CCSD(T). On the 3 that burn ligands, the mean absolute error was 1.68 eV (2.7% of the mean size) in ωB97M-V, 1.68 (2.7%) in ωB97M(2) and 0.32 (2.1%) in CCSD(T) (on the 1 that gave a value). No scored case had Rh or Ir.", "enthalpy_at_25_°C_eV": {"CCSD(T)": -83.07, "ωB97M-V": -81.91, "ωB97M(2)": -81.55}}}, "doses": [{"dose": "Ru(EtCp)(dmpd)", "sum": "Ru(EtCp)(dmpd)(g) → Ru(s) + CH3C(C)CHC(C)C* + CCHCHC(C)CHC* + 13/2 H2(g)", "steps": [{"step": "Ru(EtCp)(dmpd)(g) → Ru(EtCp)(dmpd)*", "rev-vdW-DF2": [-1.49, 0.0, 3.7, 3.6, 3.6], "r²SCAN+rVV10": [-1.93, 0.0, 3.7, 3.6, 3.6], "optB88-vdW": [-1.49, 0.0, 3.7, 3.6, 3.6], "RPBE": [0.62, 0.62, -7.1, -5.9, -5.0]}, {"step": "Ru(EtCp)(dmpd)* → Ru(CH3C(CH)CHC(CH2)CH3)(EtCp)* + H*", "rev-vdW-DF2": [-2.95, 0.38, 10.8, 11.2, 11.5], "r²SCAN+rVV10": [-3.11, 0.36, 11.1, 11.4, 11.6], "optB88-vdW": [-2.75, 0.55, 9.0, 9.7, 10.2], "RPBE": [-1.98, 1.07, 3.5, 5.1, 6.3], "bonds_at_the_saddle": "C–H 1.45 Å", "log10_prefactor": 14.5}, {"step": "Ru(CH3C(CH)CHC(CH2)CH3)(EtCp)* → Ru(EtCp)* + CH3C(CH)CHC(CH2)CH3*", "rev-vdW-DF2": [-0.31, 0.37, 9.3, 9.9, 10.4], "r²SCAN+rVV10": [-0.4, 0.34, 9.7, 10.2, 10.6], "optB88-vdW": [-0.29, 0.43, 8.7, 9.4, 9.9], "RPBE": [-0.49, 0.33, 9.8, 10.3, 10.7], "bonds_at_the_saddle": "Ru–C 2.72 Å", "log10_prefactor": 13.2}, {"step": "Ru(EtCp)* → Ru(cyclo[C(CHCH3)CHCHCHCH])* + H*", "rev-vdW-DF2": [-0.16, 0.72, 6.3, 7.3, 8.1], "r²SCAN+rVV10": [-0.23, 0.71, 6.4, 7.4, 8.2], "optB88-vdW": [0.09, 0.83, 5.1, 6.3, 7.2], "RPBE": [0.87, 1.09, 2.3, 4.0, 5.3], "bonds_at_the_saddle": "C–H 1.62 Å", "log10_prefactor": 13.6}, {"step": "Ru(cyclo[C(CHCH3)CHCHCHCH])* → Ru* + cyclo[C(CHCH3)CHCHCHCH]*", "rev-vdW-DF2": [-0.47, 0.45, 7.8, 8.7, 9.4], "r²SCAN+rVV10": [-0.49, 0.44, 8.0, 8.9, 9.5], "optB88-vdW": [-0.51, 0.43, 8.1, 8.9, 9.6], "RPBE": [-0.56, 0.45, 7.9, 8.8, 9.4], "bonds_at_the_saddle": "Ru–C 2.54 Å", "log10_prefactor": 12.7}, {"step": "CH3C(CH)CHC(CH2)CH3* → CH3C(C)CHC(CH2)CH3* + H*", "rev-vdW-DF2": [-0.42, 0.18, 12.1, 12.3, 12.5], "r²SCAN+rVV10": [-0.47, 0.18, 12.1, 12.4, 12.5], "optB88-vdW": [-0.4, 0.21, 11.8, 12.1, 12.3], "RPBE": [-0.41, 0.2, 11.9, 12.2, 12.4], "bonds_at_the_saddle": "C–H 1.56 Å", "log10_prefactor": 13.9}, {"step": "CH3C(C)CHC(CH2)CH3* → CH3C(C)CHC(CH)CH3* + H*", "rev-vdW-DF2": [-0.51, 0.31, 10.9, 11.3, 11.6], "r²SCAN+rVV10": [-0.6, 0.26, 11.5, 11.8, 12.0], "optB88-vdW": [-0.42, 0.4, 10.0, 10.6, 11.0], "RPBE": [-0.48, 0.34, 10.6, 11.1, 11.4], "bonds_at_the_saddle": "C–H 1.48 Å", "log10_prefactor": 14.0}, {"step": "CH3C(C)CHC(CH)CH3* → CH3C(C)CHC(C)CH3* + H*", "rev-vdW-DF2": [-0.4, 0.16, 12.3, 12.5, 12.6], "r²SCAN+rVV10": [-0.44, 0.16, 12.4, 12.6, 12.7], "optB88-vdW": [-0.39, 0.19, 12.1, 12.3, 12.5], "RPBE": [-0.4, 0.17, 12.2, 12.4, 12.6], "bonds_at_the_saddle": "C–H 1.56 Å", "log10_prefactor": 13.9}, {"step": "cyclo[C(CHCH3)CHCHCHCH]* → cyclo[C(CHCH2)CHCHCHCH]* + H*", "rev-vdW-DF2": [-0.41, 0.56, 8.0, 8.8, 9.4], "r²SCAN+rVV10": [-0.52, 0.54, 8.2, 9.0, 9.6], "optB88-vdW": [-0.26, 0.66, 6.9, 7.9, 8.7], "RPBE": [-0.18, 0.69, 6.5, 7.6, 8.4], "bonds_at_the_saddle": "C–H 1.38 Å", "log10_prefactor": 13.7}, {"step": "cyclo[C(CHCH2)CHCHCHCH]* → cyclo[C(CHCH)CHCHCHCH]* + H*", "rev-vdW-DF2": [-0.18, 0.42, 9.8, 10.3, 10.7], "r²SCAN+rVV10": [-0.22, 0.42, 9.8, 10.4, 10.8], "optB88-vdW": [-0.1, 0.49, 9.0, 9.7, 10.2], "RPBE": [-0.09, 0.5, 8.9, 9.6, 10.1], "bonds_at_the_saddle": "C–H 1.59 Å", "log10_prefactor": 14.0}, {"step": "CH3C(C)CHC(C)CH3* → CH3C(C)CHC(C)CH2* + H*", "rev-vdW-DF2": [0.09, 1.02, 3.5, 5.1, 6.3], "r²SCAN+rVV10": [-0.01, 1.06, 3.1, 4.8, 6.0], "optB88-vdW": [0.22, 1.13, 2.4, 4.2, 5.5], "RPBE": [0.34, 1.23, 1.3, 3.3, 4.8], "bonds_at_the_saddle": "C–H 1.65 Å", "log10_prefactor": 14.1}, {"step": "CH3C(C)CHC(C)CH2* → CH3C(C)CHC(C)CH* + H*", "rev-vdW-DF2": [0.22, 0.75, 6.8, 7.9, 8.7], "r²SCAN+rVV10": [0.21, 0.77, 6.5, 7.7, 8.5], "optB88-vdW": [0.3, 0.82, 6.0, 7.3, 8.2], "RPBE": [0.3, 0.83, 5.9, 7.2, 8.1], "bonds_at_the_saddle": "C–H 1.68 Å", "log10_prefactor": 14.5}, {"step": "cyclo[C(CHCH)CHCHCHCH]* → cyclo[C(CHC)CHCHCHCH]* + H*", "rev-vdW-DF2": [-0.24, 0.36, 10.5, 11.0, 11.4], "r²SCAN+rVV10": [-0.29, 0.35, 10.5, 11.0, 11.4], "optB88-vdW": [-0.18, 0.4, 10.0, 10.6, 11.0], "RPBE": [-0.21, 0.38, 10.2, 10.8, 11.2], "bonds_at_the_saddle": "C–H 1.61 Å", "log10_prefactor": 14.1}, {"step": "CH3C(C)CHC(C)CH* → CH3C(C)CHC(C)C* + H*", "rev-vdW-DF2": [-0.01, 0.57, 8.3, 9.1, 9.7], "r²SCAN+rVV10": [-0.04, 0.58, 8.2, 9.0, 9.7], "optB88-vdW": [0.06, 0.64, 7.5, 8.5, 9.2], "RPBE": [0.03, 0.61, 7.8, 8.7, 9.4], "bonds_at_the_saddle": "C–H 1.66 Å", "log10_prefactor": 14.1}, {"step": "cyclo[C(CHC)CHCHCHCH]* → CHCHCHC(CH)CHC*", "rev-vdW-DF2": [0.29, 0.95, 3.1, 4.8, 6.0], "r²SCAN+rVV10": [0.22, 1.0, 2.5, 4.3, 5.5], "optB88-vdW": [0.44, 1.01, 2.5, 4.2, 5.5], "RPBE": [0.43, 1.0, 2.5, 4.3, 5.5], "bonds_at_the_saddle": "C–C 1.99 Å", "log10_prefactor": 13.1}, {"step": "CHCHCHC(CH)CHC* → CCHCHC(CH)CHC* + H*", "rev-vdW-DF2": [-0.34, 0.25, 11.5, 11.8, 12.1], "r²SCAN+rVV10": [-0.38, 0.25, 11.5, 11.8, 12.1], "optB88-vdW": [-0.31, 0.27, 11.2, 11.6, 11.9], "RPBE": [-0.33, 0.25, 11.4, 11.8, 12.0], "bonds_at_the_saddle": "C–H 1.60 Å", "log10_prefactor": 14.0}, {"step": "CCHCHC(CH)CHC* → CCHCHC(C)CHC* + H*", "rev-vdW-DF2": [-0.23, 0.34, 10.6, 11.2, 11.6], "r²SCAN+rVV10": [-0.27, 0.39, 10.1, 10.7, 11.2], "optB88-vdW": [-0.18, 0.29, 11.2, 11.6, 12.0], "RPBE": [-0.19, 0.18, 12.4, 12.6, 12.8], "bonds_at_the_saddle": "C–H 1.61 Å", "log10_prefactor": 14.2}, {"step": "2 H* → H2*, with no saddle by assumption", "times": "13/2", "note": "Many starts of H2* fell apart as they relaxed on the learned potential PET-MAD, so the simulation lets it split and rejoin with no saddle, beside any path that has one. DFT didn't test that.", "reaction_energy_eV": {"rev-vdW-DF2": 0.71, "r²SCAN+rVV10": 0.77, "optB88-vdW": 0.67, "RPBE": 0.66}}, {"step": "H2* → H2(g)", "times": "13/2", "rev-vdW-DF2": [0.52, 0.52, 9.1, 9.9, 10.5], "r²SCAN+rVV10": [0.69, 0.69, 7.3, 8.5, 9.3], "optB88-vdW": [0.44, 0.44, 9.9, 10.6, 11.1], "RPBE": [0.28, 0.28, 11.6, 12.0, 12.3], "log10_prefactor": 14.5}, {"step": "Ru* → Ru(s)", "reaction_energy_eV": {"rev-vdW-DF2": -1.34, "r²SCAN+rVV10": -1.37, "optB88-vdW": -1.26, "RPBE": -1.24}}]}, {"dose": "O2", "sum": "CH3C(C)CHC(C)C* + CCHCHC(C)CHC* + 19 O2(g) → 14 CO2(g) + 7/2 H2(g) + 10 O*", "steps": [{"step": "CH3C(C)CHC(C)C* → CH3C(C)CHCC* + C*", "rev-vdW-DF2": [-0.19, 0.93, 4.0, 5.7, 6.9], "r²SCAN+rVV10": [-0.35, 0.95, 3.9, 5.6, 6.8], "optB88-vdW": [-0.23, 0.9, 4.4, 6.0, 7.2], "RPBE": [-0.24, 0.97, 3.6, 5.3, 6.6], "bonds_at_the_saddle": "C–C 2.30 Å", "log10_prefactor": 13.9}, {"step": "CCHCHC(C)CHC* → CCHCHCCHC* + C*", "rev-vdW-DF2": [-0.17, 0.99, 3.0, 4.8, 6.1], "r²SCAN+rVV10": [-0.28, 1.05, 2.4, 4.3, 5.7], "optB88-vdW": [-0.17, 0.9, 4.0, 5.6, 6.8], "RPBE": [-0.19, 0.83, 4.7, 6.3, 7.3], "bonds_at_the_saddle": "C–C 2.16 Å", "log10_prefactor": 13.5}, {"step": "CH3C(C)CHCC* → CH3C(C)CHC* + C*", "rev-vdW-DF2": [-0.62, 1.14, 1.4, 3.5, 4.9], "r²SCAN+rVV10": [-0.69, 1.27, 0.1, 2.4, 4.0], "optB88-vdW": [-0.58, 1.12, 1.7, 3.7, 5.1], "RPBE": [-0.59, 0.96, 3.4, 5.1, 6.3], "bonds_at_the_saddle": "C–C 2.05 Å", "log10_prefactor": 13.5}, {"step": "CCHCHCCHC* → CCHCHC* + CHC*", "rev-vdW-DF2": [-0.03, 1.11, 2.3, 4.3, 5.7], "r²SCAN+rVV10": [-0.11, 1.12, 2.2, 4.2, 5.6], "optB88-vdW": [0.01, 1.16, 1.7, 3.8, 5.3], "RPBE": [-0.05, 1.13, 2.1, 4.1, 5.6], "bonds_at_the_saddle": "C–C 1.89 Å", "log10_prefactor": 14.0}, {"step": "CH3C(C)CHC* → CH2C(C)CHC* + H*", "rev-vdW-DF2": [-0.09, 0.77, 6.0, 7.2, 8.0], "r²SCAN+rVV10": [-0.21, 0.72, 6.5, 7.6, 8.4], "optB88-vdW": [0.01, 0.87, 4.9, 6.3, 7.2], "RPBE": [0.16, 1.0, 3.5, 5.1, 6.2], "bonds_at_the_saddle": "C–H 1.47 Å", "log10_prefactor": 13.9}, {"step": "CH2C(C)CHC* → CH2CCHC* + C*", "rev-vdW-DF2": [0.15, 1.48, -1.7, 0.9, 2.8], "r²SCAN+rVV10": [0.06, 1.55, -2.5, 0.3, 2.3], "optB88-vdW": [0.15, 1.52, -2.2, 0.5, 2.5], "RPBE": [0.19, 1.54, -2.4, 0.4, 2.3], "bonds_at_the_saddle": "C–C 1.92 Å", "log10_prefactor": 13.9}, {"step": "CH2CCHC* → CHCCHC* + H*", "rev-vdW-DF2": [-0.27, 0.44, 9.7, 10.4, 10.8], "r²SCAN+rVV10": [-0.35, 0.4, 10.1, 10.7, 11.1], "optB88-vdW": [-0.16, 0.54, 8.7, 9.5, 10.1], "RPBE": [-0.19, 0.51, 9.0, 9.8, 10.3], "bonds_at_the_saddle": "C–H 1.51 Å", "log10_prefactor": 14.2}, {"step": "CCHCHC* → CHCHC* + C*", "rev-vdW-DF2": [0.28, 1.3, -0.4, 1.9, 3.6], "r²SCAN+rVV10": [0.14, 1.3, -0.4, 2.0, 3.6], "optB88-vdW": [0.3, 1.33, -0.7, 1.7, 3.4], "RPBE": [0.34, 1.35, -1.0, 1.5, 3.2], "bonds_at_the_saddle": "C–C 2.00 Å", "log10_prefactor": 13.4}, {"step": "CHCCHC* → 2 CHC*", "rev-vdW-DF2": [-0.01, 1.23, 1.1, 3.3, 4.8], "r²SCAN+rVV10": [-0.11, 1.24, 1.0, 3.2, 4.8], "optB88-vdW": [0.06, 1.31, 0.3, 2.7, 4.3], "RPBE": [0.03, 1.3, 0.4, 2.7, 4.3], "bonds_at_the_saddle": "C–C 1.90 Å", "log10_prefactor": 14.1}, {"step": "CHCHC* → CCHC* + H*", "rev-vdW-DF2": [0.09, 0.65, 7.6, 8.6, 9.3], "r²SCAN+rVV10": [0.06, 0.66, 7.5, 8.5, 9.2], "optB88-vdW": [0.17, 0.73, 6.7, 7.9, 8.7], "RPBE": [0.14, 0.7, 7.0, 8.1, 8.9], "bonds_at_the_saddle": "C–H 1.67 Å", "log10_prefactor": 14.3}, {"step": "CCHC* → CHC* + C*", "rev-vdW-DF2": [-0.33, 0.91, 4.3, 5.9, 7.1], "r²SCAN+rVV10": [-0.47, 0.86, 4.7, 6.3, 7.4], "optB88-vdW": [-0.3, 0.95, 3.9, 5.6, 6.8], "RPBE": [-0.27, 0.96, 3.7, 5.5, 6.7], "bonds_at_the_saddle": "C–C 1.90 Å", "log10_prefactor": 13.9}, {"step": "O2(g) → O2*", "times": "19", "rev-vdW-DF2": [-1.0, 0.0, 5.2, 5.1, 5.1], "r²SCAN+rVV10": [-0.82, 0.0, 5.2, 5.1, 5.1], "optB88-vdW": [-1.02, 0.0, 5.2, 5.1, 5.1], "RPBE": [-0.36, 0.0, 5.2, 5.0, 4.7]}, {"step": "O2* → 2 O*, with no saddle by assumption", "times": "19", "note": "Many starts of O2* fell apart as they relaxed on the learned potential PET-MAD, so the simulation lets it split and rejoin with no saddle, beside any path that has one. DFT didn't test that.", "reaction_energy_eV": {"rev-vdW-DF2": -5.12, "r²SCAN+rVV10": -5.59, "optB88-vdW": -5.11, "RPBE": -4.73}}, {"step": "CHC* + O* → CHCO*", "times": "4", "rev-vdW-DF2": [0.84, 2.14, -9.6, -5.6, -2.8], "r²SCAN+rVV10": [0.98, 2.37, -12.0, -7.6, -4.5], "optB88-vdW": [0.85, 2.1, -9.2, -5.3, -2.5], "RPBE": [0.65, 2.05, -8.7, -4.9, -2.2], "bonds_at_the_saddle": "C–O 1.81 Å", "log10_prefactor": 13.2}, {"step": "CHCO* → CO* + CH*", "times": "4", "rev-vdW-DF2": [-0.89, 0.36, 10.0, 10.6, 11.1], "r²SCAN+rVV10": [-0.95, 0.43, 9.3, 10.1, 10.6], "optB88-vdW": [-0.99, 0.34, 10.2, 10.8, 11.3], "RPBE": [-1.11, 0.26, 11.1, 11.5, 11.9], "bonds_at_the_saddle": "C–C 1.74 Å", "log10_prefactor": 13.8}, {"step": "CH* → C* + H*", "times": "4", "rev-vdW-DF2": [0.05, 0.84, 5.2, 6.6, 7.6], "r²SCAN+rVV10": [-0.04, 0.82, 5.4, 6.8, 7.8], "optB88-vdW": [0.11, 0.9, 4.6, 6.1, 7.2], "RPBE": [0.12, 0.9, 4.7, 6.2, 7.2], "bonds_at_the_saddle": "C–H 1.62 Å", "log10_prefactor": 14.1}, {"step": "C* + O* → CO*", "times": "10", "rev-vdW-DF2": [0.25, 2.28, -10.4, -6.1, -3.2], "r²SCAN+rVV10": [0.44, 2.51, -12.7, -8.1, -4.8], "optB88-vdW": [0.18, 2.3, -10.6, -6.3, -3.3], "RPBE": [-0.21, 2.21, -9.6, -5.5, -2.6], "bonds_at_the_saddle": "C–O 1.77 Å", "log10_prefactor": 13.9}, {"step": "CO* + O* → CO2*", "times": "14", "rev-vdW-DF2": [1.39, 1.67, -4.9, -1.8, 0.4], "r²SCAN+rVV10": [1.45, 1.85, -6.7, -3.3, -0.9], "optB88-vdW": [1.46, 1.68, -5.0, -1.9, 0.3], "RPBE": [1.5, 1.68, -4.9, -1.8, 0.3], "bonds_at_the_saddle": "O–C 1.69 Å", "log10_prefactor": 12.9}, {"step": "CO2* → CO2(g)", "times": "14", "rev-vdW-DF2": [0.5, 0.5, 10.9, 11.8, 12.4], "r²SCAN+rVV10": [0.74, 0.74, 8.3, 9.7, 10.6], "optB88-vdW": [0.45, 0.45, 11.4, 12.2, 12.8], "RPBE": [-0.37, 0.0, 13.0, 13.1, 13.1], "log10_prefactor": 16.2}, {"step": "2 H* → H2*, with no saddle by assumption", "times": "7/2", "values": "as above"}, {"step": "H2* → H2(g)", "times": "7/2", "values": "as above"}]}, {"dose": "H2", "sum": "10 H2(g) + 10 O* → 10 H2O(g)", "steps": [{"step": "H2(g) → H2*", "times": "10", "rev-vdW-DF2": [-0.52, 0.0, 5.8, 5.7, 5.7], "r²SCAN+rVV10": [-0.69, 0.0, 5.8, 5.7, 5.7], "optB88-vdW": [-0.44, 0.0, 5.8, 5.7, 5.7], "RPBE": [-0.28, 0.0, 5.8, 5.7, 5.7]}, {"step": "H2* → 2 H*, with no saddle by assumption", "times": "10", "note": "Many starts of H2* fell apart as they relaxed on the learned potential PET-MAD, so the simulation lets it split and rejoin with no saddle, beside any path that has one. DFT didn't test that.", "reaction_energy_eV": {"rev-vdW-DF2": -0.71, "r²SCAN+rVV10": -0.77, "optB88-vdW": -0.67, "RPBE": -0.66}}, {"step": "H* + O* → OH*", "times": "20", "rev-vdW-DF2": [0.73, 1.64, -3.7, -0.7, 1.5], "r²SCAN+rVV10": [0.81, 1.77, -5.1, -1.8, 0.5], "optB88-vdW": [0.7, 1.64, -3.7, -0.7, 1.5], "RPBE": [0.67, 1.62, -3.5, -0.5, 1.6], "bonds_at_the_saddle": "O–H 1.33 Å", "log10_prefactor": 13.8}, {"step": "2 OH* → H2O* + O*", "times": "10", "rev-vdW-DF2": [-0.2, 0.33, 9.9, 10.3, 10.6], "r²SCAN+rVV10": [-0.18, 0.43, 8.9, 9.5, 10.0], "optB88-vdW": [-0.21, 0.33, 9.9, 10.4, 10.7], "RPBE": [-0.39, 0.18, 11.5, 11.7, 11.8], "bonds_at_the_saddle": "O–H 1.30 Å, H–O 1.16 Å", "log10_prefactor": 13.3}, {"step": "H2O* → H2O(g)", "times": "10", "rev-vdW-DF2": [0.61, 0.61, 9.0, 9.9, 10.6], "r²SCAN+rVV10": [0.74, 0.74, 7.6, 8.8, 9.6], "optB88-vdW": [0.61, 0.61, 9.0, 10.0, 10.6], "RPBE": [0.17, 0.17, 13.0, 13.1, 13.1], "log10_prefactor": 15.3}]}]}, "competing_reactions": {"fastest_steps_of_each_reactant_and_ligand": {"Ru(EtCp)(dmpd)*": [{"step": "Ru(EtCp)(dmpd)* → Ru(CH3C(CH)CHC(CH2)CH3)(EtCp)* + H*", "values": "as above"}, {"step": "Ru(EtCp)(dmpd)* → Ru(cyclo[C(CHCH3)CHCHCHCH])(dmpd)* + H*", "rev-vdW-DF2": [-2.78, 0.31, 10.2, 10.6, 10.9], "r²SCAN+rVV10": [-3.01, 0.33, 9.9, 10.4, 10.7], "optB88-vdW": [-2.47, 0.43, 8.9, 9.5, 10.0], "RPBE": [-1.11, 0.55, 7.6, 8.4, 9.1], "bonds_at_the_saddle": "C–H 1.43 Å", "log10_prefactor": 13.3}, {"step": "Ru(EtCp)(dmpd)* → Ru(EtCp)* + dmpd*", "note": "Its top isn't a converged saddle, but is held where a learned potential's was.", "rev-vdW-DF2": [-2.82, 0.77, 5.0, 6.3, 7.2], "r²SCAN+rVV10": [-3.05, 0.83, 4.3, 5.8, 6.8], "optB88-vdW": [-2.63, 0.8, 4.6, 6.0, 7.0], "RPBE": [-2.04, 0.89, 3.7, 5.3, 6.3], "log10_prefactor": 13.1}, {"step": "Ru(EtCp)(dmpd)* → Ru(EtCp)(dmpd)(g)", "rev-vdW-DF2": [1.49, 1.49, 1.3, 4.0, 6.0], "r²SCAN+rVV10": [1.93, 1.93, -3.4, 0.2, 2.7], "optB88-vdW": [1.49, 1.49, 1.3, 4.0, 6.0], "RPBE": [-0.62, 0.0, 13.0, 13.1, 13.1], "log10_prefactor": 17.2}], "O2*": [{"step": "O2* → 2 O*", "note": "Its lowest proposed path had no saddle. Any further barrier is the height of a pose on that path over the lowest one.", "rev-vdW-DF2": [-5.12, 0.0, 13.0, 13.1, 13.1], "r²SCAN+rVV10": [-5.59, 0.0, 13.0, 13.1, 13.1], "optB88-vdW": [-5.11, 0.0, 13.0, 13.1, 13.1], "RPBE": [-4.73, 0.0, 13.0, 13.1, 13.1], "log10_prefactor": 13.1}, {"step": "O2* → O2(g)", "rev-vdW-DF2": [1.0, 1.0, 5.8, 7.5, 8.7], "r²SCAN+rVV10": [0.82, 0.82, 7.7, 9.1, 10.1], "optB88-vdW": [1.02, 1.02, 5.5, 7.3, 8.5], "RPBE": [0.36, 0.36, 12.6, 13.1, 13.1], "log10_prefactor": 16.3}], "H2*": [{"step": "H2* → 2 H*", "rev-vdW-DF2": [-0.71, 0.04, 13.0, 13.1, 13.1], "r²SCAN+rVV10": [-0.77, 0.02, 13.0, 13.1, 13.1], "optB88-vdW": [-0.67, 0.05, 13.0, 13.1, 13.1], "RPBE": [-0.66, 0.04, 13.0, 13.1, 13.1], "bonds_at_the_saddle": "H–H 1.18 Å", "log10_prefactor": 13.4}, {"step": "H2* → H2(g)", "values": "as above"}], "dmpd*": [{"step": "dmpd* → CH3C(CH)CHC(CH2)CH3* + H*", "rev-vdW-DF2": [-0.44, 0.32, 10.8, 11.2, 11.5], "r²SCAN+rVV10": [-0.46, 0.3, 11.1, 11.5, 11.7], "optB88-vdW": [-0.41, 0.39, 10.1, 10.6, 11.0], "RPBE": [-0.43, 0.35, 10.5, 11.0, 11.3], "bonds_at_the_saddle": "C–H 1.56 Å", "log10_prefactor": 14.1}, {"step": "dmpd* + O* → CH3C(CH)CHC(CH2)CH3* + OH*", "rev-vdW-DF2": [0.29, 1.46, -1.0, 1.5, 3.2], "r²SCAN+rVV10": [0.35, 1.54, -1.9, 0.7, 2.6], "optB88-vdW": [0.29, 1.51, -1.6, 1.0, 2.8], "RPBE": [0.24, 1.5, -1.5, 1.1, 2.9], "bonds_at_the_saddle": "C–H 1.49 Å, H–O 1.28 Å", "log10_prefactor": 14.3}], "(EtCp)*": [{"step": "(EtCp)* → cyclo[C(CHCH3)CHCHCHCH]* + H*", "rev-vdW-DF2": [-0.63, 0.17, 12.1, 12.3, 12.4], "r²SCAN+rVV10": [-0.68, 0.17, 12.1, 12.2, 12.4], "optB88-vdW": [-0.57, 0.24, 11.4, 11.7, 11.9], "RPBE": [-0.48, 0.24, 11.3, 11.6, 11.8], "bonds_at_the_saddle": "C–H 1.46 Å", "log10_prefactor": 13.7}, {"step": "(EtCp)* + O* → cyclo[C(CHCH3)CHCHCHCH]* + OH*", "rev-vdW-DF2": [0.1, 1.27, 0.6, 2.8, 4.3], "r²SCAN+rVV10": [0.13, 1.39, -0.7, 1.7, 3.4], "optB88-vdW": [0.13, 1.32, 0.1, 2.3, 3.9], "RPBE": [0.19, 1.34, -0.2, 2.1, 3.8], "bonds_at_the_saddle": "C–H 1.41 Å, H–O 1.35 Å", "log10_prefactor": 13.9}]}, "the_precursor_alone": {"about": "One dose and purge of the precursor on the clean face at 400 °C, in rev-vdW-DF2's simulation.", "gases_given_off_less_taken_up_per_nm2": {"H2(g)": 9.0, "Ru(EtCp)(dmpd)(g)": -1.3}, "left_on_each_nm2": {"CCHCHC*": 2.2, "CCHCHC(C)CHC*": 1.1, "CCHC*": 0.38, "CCHCHCCHC*": 0.095}, "one_of_its_routes": "Ru(EtCp)(dmpd)(g) → Ru(s) + CCHCHC(C)CHC* + CCHCHC* + CCHC* + 7 H2(g)", "steps": [{"step": "Ru(EtCp)(dmpd)(g) → Ru(EtCp)(dmpd)*", "values": "as above"}, {"step": "Ru(EtCp)(dmpd)* → Ru(CH3C(CH)CHC(CH2)CH3)(EtCp)* + H*", "values": "as above"}, {"step": "Ru(CH3C(CH)CHC(CH2)CH3)(EtCp)* → Ru(EtCp)* + CH3C(CH)CHC(CH2)CH3*", "values": "as above"}, {"step": "Ru(EtCp)* → Ru(cyclo[C(CHCH3)CHCHCHCH])* + H*", "values": "as above"}, {"step": "Ru(cyclo[C(CHCH3)CHCHCHCH])* → Ru* + cyclo[C(CHCH3)CHCHCHCH]*", "values": "as above"}, {"step": "CH3C(CH)CHC(CH2)CH3* → CH3C(C)CHC(CH2)CH3* + H*", "values": "as above"}, {"step": "CH3C(C)CHC(CH2)CH3* → CH3C(C)CHC(CH)CH3* + H*", "values": "as above"}, {"step": "CH3C(C)CHC(CH)CH3* → CH3C(C)CHC(C)CH3* + H*", "values": "as above"}, {"step": "cyclo[C(CHCH3)CHCHCHCH]* → cyclo[C(CHCH2)CHCHCHCH]* + H*", "values": "as above"}, {"step": "cyclo[C(CHCH2)CHCHCHCH]* → cyclo[C(CHCH)CHCHCHCH]* + H*", "values": "as above"}, {"step": "CH3C(C)CHC(C)CH3* → CH3C(C)CH* + CH3CC*", "rev-vdW-DF2": [0.49, 1.47, -1.6, 1.1, 2.9], "r²SCAN+rVV10": [0.43, 1.51, -2.0, 0.7, 2.6], "optB88-vdW": [0.57, 1.55, -2.4, 0.4, 2.4], "RPBE": [0.4, 1.47, -1.5, 1.1, 2.9], "bonds_at_the_saddle": "C–C 2.09 Å", "log10_prefactor": 14.0}, {"step": "cyclo[C(CHCH)CHCHCHCH]* → cyclo[C(CHC)CHCHCHCH]* + H*", "values": "as above"}, {"step": "cyclo[C(CHC)CHCHCHCH]* → CHCHCHC(CH)CHC*", "values": "as above"}, {"step": "CHCHCHC(CH)CHC* → CCHCHC(CH)CHC* + H*", "values": "as above"}, {"step": "CCHCHC(CH)CHC* → CCHCHC(C)CHC* + H*", "values": "as above"}, {"step": "CH3C(C)CH* → CH3C(C)C* + H*", "rev-vdW-DF2": [0.07, 0.63, 7.6, 8.6, 9.3], "r²SCAN+rVV10": [0.05, 0.65, 7.5, 8.5, 9.2], "optB88-vdW": [0.16, 0.71, 6.8, 7.9, 8.7], "RPBE": [0.14, 0.7, 6.9, 8.0, 8.7], "bonds_at_the_saddle": "C–H 1.66 Å", "log10_prefactor": 14.2}, {"step": "CH3C(C)C* → CH3CC* + C*", "rev-vdW-DF2": [-0.26, 0.82, 5.0, 6.5, 7.6], "r²SCAN+rVV10": [-0.4, 0.82, 5.1, 6.6, 7.6], "optB88-vdW": [-0.23, 0.82, 5.0, 6.5, 7.6], "RPBE": [-0.21, 0.84, 4.9, 6.4, 7.5], "bonds_at_the_saddle": "C–C 2.05 Å", "log10_prefactor": 13.8}, {"step": "CH3CC* → CH3C* + C*", "times": "2", "rev-vdW-DF2": [-0.33, 0.95, 3.1, 4.8, 6.0], "r²SCAN+rVV10": [-0.43, 0.98, 2.9, 4.6, 5.9], "optB88-vdW": [-0.35, 0.95, 3.2, 4.9, 6.1], "RPBE": [-0.28, 0.96, 3.0, 4.7, 5.9], "bonds_at_the_saddle": "C–C 2.07 Å", "log10_prefactor": 13.2}, {"step": "CH3C* → CH2C* + H*", "times": "2", "rev-vdW-DF2": [-0.1, 0.47, 8.3, 8.9, 9.4], "r²SCAN+rVV10": [-0.18, 0.42, 8.8, 9.3, 9.8], "optB88-vdW": [-0.01, 0.56, 7.3, 8.1, 8.7], "RPBE": [0.08, 0.64, 6.5, 7.5, 8.2], "bonds_at_the_saddle": "C–H 1.61 Å", "log10_prefactor": 13.1}, {"step": "CH2C* → CHC* + H*", "times": "2", "rev-vdW-DF2": [-0.1, 0.81, 6.2, 7.5, 8.4], "r²SCAN+rVV10": [-0.18, 0.77, 6.6, 7.8, 8.7], "optB88-vdW": [0.03, 0.94, 4.8, 6.3, 7.4], "RPBE": [0.05, 0.93, 4.9, 6.4, 7.4], "bonds_at_the_saddle": "C–H 1.48 Å", "log10_prefactor": 14.6}, {"step": "CHC* + C* → CCHC*", "times": "2", "rev-vdW-DF2": [0.33, 1.23, 0.0, 2.3, 3.9], "r²SCAN+rVV10": [0.47, 1.34, -1.1, 1.4, 3.1], "optB88-vdW": [0.3, 1.25, -0.1, 2.2, 3.8], "RPBE": [0.27, 1.23, 0.1, 2.3, 3.9], "bonds_at_the_saddle": "C–C 1.90 Å", "log10_prefactor": 13.1}, {"step": "CCHC* + H* → CHCHC*", "rev-vdW-DF2": [-0.09, 0.56, 7.3, 8.3, 9.1], "r²SCAN+rVV10": [-0.06, 0.6, 6.9, 8.0, 8.8], "optB88-vdW": [-0.17, 0.56, 7.3, 8.4, 9.1], "RPBE": [-0.14, 0.56, 7.3, 8.4, 9.1], "bonds_at_the_saddle": "C–H 1.67 Å", "log10_prefactor": 13.3}, {"step": "CHCHC* + C* → CCHCHC*", "rev-vdW-DF2": [-0.28, 1.02, 2.0, 3.9, 5.3], "r²SCAN+rVV10": [-0.14, 1.16, 0.5, 2.7, 4.2], "optB88-vdW": [-0.3, 1.04, 1.8, 3.8, 5.1], "RPBE": [-0.34, 1.01, 2.1, 4.0, 5.4], "bonds_at_the_saddle": "C–C 2.00 Å", "log10_prefactor": 12.9}, {"step": "2 H* → H2*, with no saddle by assumption", "times": "7", "values": "as above"}, {"step": "H2* → H2(g)", "times": "7", "values": "as above"}, {"step": "Ru* → Ru(s)", "values": "as above"}]}, "by_thermodynamics": {"about": "Each reactant's most favourable overall reaction by itself or with the film, whatever its rate, among the calculated solids and this network's gases, by rev-vdW-DF2's free energy at 300 °C.", "Ru(EtCp)(dmpd)": {"reaction": "Ru(EtCp)(dmpd)(g) → Ru(s) + 9 C(s) + 5 CH4(g)", "electronic energy, and free energy at 200, 300 and 400 °C with each gas at 1 bar, in eV": {"rev-vdW-DF2": [-5.27, -7.92, -8.41, -8.88], "r²SCAN+rVV10": [-5.35, -8.01, -8.5, -8.97], "optB88-vdW": [-5.42, -8.07, -8.56, -9.03], "RPBE": [-4.61, -7.27, -7.76, -8.23]}, "agreement": "The functionals agree on the sign at 300 °C, where they differ by up to 0.80 eV, or 10% of its mean size."}, "O2": {"reaction": "Ru(s) + O2(g) → RuO2(s)", "electronic energy, and free energy at 200, 300 and 400 °C with each gas at 1 bar, in eV": {"rev-vdW-DF2": [-3.52, -2.56, -2.37, -2.18], "r²SCAN+rVV10": [-3.73, -2.77, -2.58, -2.4], "optB88-vdW": [-3.79, -2.83, -2.64, -2.45], "RPBE": [-2.5, -1.54, -1.35, -1.16]}, "agreement": "The functionals agree on the sign at 300 °C, where they differ by up to 1.29 eV, or 58% of its mean size."}, "H2": "none"}, "decomposition_in_the_gas": {"method": "Single points in Gaussian bases in our DFT code, on PBE0-D3(BJ) structures, for the single steps that a search with the learned potential OrbMol-v2 found likeliest. Saddles have transition-state theory's rates, and bonds that break without one a ceiling, from rejoining at every collision. The rates are for 10 Pa of the vapour in 100 Pa of N2, and are forward ones alone, so less is lost where the products rejoin. Surfaces, chains and routes of several steps aren't counted, and can be far faster. Against 5 measured rates of silanes' and aluminium alkyls' eliminations at high pressure, the rates were off by a mean factor of 18.1 in ωB97M-V, 19.8 in PBE0-D3(BJ) and 86.0 in r²SCAN-D4. As free-energy barriers, in ωB97M-V, 8 differences between them of over 0.2 eV (0.68 on average) were 29% off, and 100% had the right sign. So ωB97M-V missed our pass mark (tenfold, with differences under 50% off and 85% right in sign). No transition metal's rate was checked, nor the slowing at low pressure. These rates aren't in the simulation.", "Ru(EtCp)(dmpd)": {"fastest_at_400_°C": "Ru(EtCp)(dmpd) → Ru(cyclo[C(CH2)CHCHCHCH])(dmpd) + CH3", "log10 of a ceiling on the calculated channels' forward rate per second at 200, 300 and 400 °C": {"ωB97M-V": [-18.6, -11.9, -7.2], "PBE0-D3(BJ)": [-16.9, -10.5, -6.0], "r²SCAN-D4": [-13.4, -7.6, -3.6], "ωB97M(2)": [-18.8, -12.1, -7.4]}}, "O2": {"fastest_at_400_°C": "O2 → 2 O", "log10 of a ceiling on the calculated channels' forward rate per second at 200, 300 and 400 °C": {"ωB97M-V": [-48.3, -38.7, -32.0], "PBE0-D3(BJ)": [-49.1, -39.4, -32.5], "r²SCAN-D4": [-51.4, -41.2, -34.1], "ωB97M(2)": [-47.9, -38.4, -31.7], "CCSD(T)": [-45.8, -36.6, -30.2]}}, "H2": {"fastest_at_400_°C": "H2 → 2 H", "log10 of a ceiling on the calculated channels' forward rate per second at 200, 300 and 400 °C": {"ωB97M-V": [-39.8, -31.6, -25.8], "PBE0-D3(BJ)": [-38.0, -30.1, -24.5], "r²SCAN-D4": [-39.4, -31.3, -25.6], "ωB97M(2)": [-39.8, -31.6, -25.8], "CCSD(T)": [-40.2, -31.9, -26.1]}}}}, "simulated_growth": {"about": "Simulated every 25 °C. Growth is the metal's atoms a nm² in the last cycle, and counts from 0.15. It's unlimited, as in chemical vapour deposition, if it's over 30 or if a dose of the precursor by itself still deposits over a quarter as much after 200 to 1,900 s of it, on the shared steps, which lack any traps or routes that this cycle's add. That deposit may then still be changing, by tenfold or more. What one reactant deposits otherwise is named at about that share, and etching is a net loss of the metal. Such rates assume an endless supply of gas. Self-limited growth needn't be saturated, since the cycle may clear the residues that stop a reactant by itself. A window is where growth is self-limited, the metal's share of the deposit is within 9 at.% of the film's, the precursor doesn't go on depositing with its residues, and no foreign solid is named. One is named only if it's favoured at the end of every dose (in unlimited growth, of the precursor's), among the elements and the incomplete set of compounds, nearly all binary, that were calculated. The face also has to hold over one atom a nm² of each of its foreign elements, even if only in whole ligands, so a solid may be favoured within a window too. Of several, the one that gains most for each of its atoms is named, though another may be more stable. All four functionals put every checked deposition from a halide, a carbonyl or RuO4 too far uphill, by about half of its enthalpy's mean size, so a lack of growth, or etching, may be false even where they agree.", "doubt": "The precursor's carbon has no sink in the model's main runs, so any that stays shuts the face, and limits the growth by assumption. A lack of deposition by the precursor alone, or a window's upper end, is therefore no sign that it's stable. In the other limit, if its carbon can also become graphite with no barrier, which may be too easy, the precursor alone first goes on depositing at 250 °C in rev-vdW-DF2. Only bare C atoms and chains become graphite, so any other fragments can jam the face, and delay that by over 100 K. RuO2 leaves as fast as its vapour pressure in the model allows at 500 °C in RPBE. That rate is an upper bound, and the pressure can be several powers of ten off, so any etching, onset or end of growth there is unsure. Up to 400 °C the film is etched as RuO4 in only some functionals (350 to 400 °C in RPBE), so that may be their error. Whether rev-vdW-DF2 has a window rests on which adsorbates are assumed to crowd each other.", "rev-vdW-DF2": {"outcomes": {"50 to 125 °C": "no growth of Ru, with solid RuO2 favoured", "150 to 175 °C": "no growth of Ru", "200 to 650 °C": "self-limited growth"}, "°C": [100, 150, 200, 250, 300, 350, 400], "Ru in a cycle": [0, 0, 0.15, 1.4, 1.3, 1.3, 1.3], "Ru from the precursor alone, with no sink for its carbon": [0, 0, 0, 0, 0, 0, 0], "Ru from the precursor alone, if its residues can form solids, and its carbon graphite, with no barrier": [0, 0, 0, 1.5, 3.6, 25, 530], "C left in broken ligands by its first dose": [20, 20, 20, 19, 19, 19, 19], "at_175_°C_where_the_cycles_give_no_growth": {"left_on_each_nm2": {"O*": 7.3, "CH2C(C)CHC*": 3.4, "H*": 0.086}, "most_limiting_step": "CH2C(C)CHC* → CH2CCHC* + C*, in the dose and purge of H2. Its barrier on the bare face is 1.48 eV. Made ten times faster both ways, it raises the growth a few cycles later from 0.0028 to 0.12, the most of 36 tried that pile up no residue. Over the last 20 of 200 more cycles the mean growth is 0.15 with that haste, and 0.0023 without."}}, "r²SCAN+rVV10": {"outcomes": {"50 to 150 °C": "no growth of Ru, with solid RuO2 favoured", "175 to 200 °C": "no growth of Ru", "225 to 650 °C": "self-limited growth"}, "°C": [100, 150, 200, 250, 300, 350, 400], "Ru in a cycle": [0, 0, 0.022, 1.2, 1.4, 1.3, 1.3], "Ru from the precursor alone, with no sink for its carbon": [0, 0, 0, 0, 0, 0, 0], "Ru from the precursor alone, if its residues can form solids, and its carbon graphite, with no barrier": [0, 0, 0, 0, 1.6, 4.0, 42], "C left in broken ligands by its first dose": [21, 20, 20, 20, 19, 19, 19], "at_200_°C_where_the_cycles_give_no_growth": {"left_on_each_nm2": {"O*": 7.1, "CH2C(C)CHC*": 3.3, "H*": 1.4, "C*": 0.052}, "most_limiting_step": "CH2C(C)CHC* → CH2CCHC* + C*, in the dose and purge of O2. Its barrier on the bare face is 1.55 eV. Made ten times faster both ways, it raises the growth a few cycles later from 0.022 to 0.21, the most of 44 tried that pile up no residue. Over the last 20 of 200 more cycles the mean growth is 0.24 with that haste, and 0.022 without."}}, "optB88-vdW": {"outcomes": {"50 to 150 °C": "no growth of Ru, with solid RuO2 favoured", "175 to 200 °C": "no growth of Ru", "225 to 650 °C": "self-limited growth"}, "°C": [100, 150, 200, 250, 300, 350, 400], "Ru in a cycle": [0, 0, 0.044, 1.2, 1.3, 1.2, 1.3], "Ru from the precursor alone, with no sink for its carbon": [0, 0, 0, 0, 0, 0, 0], "Ru from the precursor alone, if its residues can form solids, and its carbon graphite, with no barrier": [0, 0, 0, 1.2, 3.9, 30, 380], "C left in broken ligands by its first dose": [18, 18, 18, 18, 18, 18, 18], "at_200_°C_where_the_cycles_give_no_growth": {"left_on_each_nm2": {"O*": 5.4, "CH2C(C)CHC*": 3.2, "C*": 0.17, "CCHCHC*": 0.076}, "most_limiting_step": "CH2C(C)CHC* → CH2CCHC* + C*, in the dose and purge of O2. Its barrier on the bare face is 1.52 eV. Made ten times faster both ways, it raises the growth a few cycles later from 0.044 to 0.31, the most of 41 tried that pile up no residue. Over the last 20 of 200 more cycles the mean growth is 0.35 with that haste, and 0.044 without."}}, "RPBE": {"outcomes": {"50 to 150 °C": "no growth of Ru, with solid RuO2 favoured", "175 to 325 °C": "no growth of Ru", "350 to 650 °C": "etching"}, "°C": [100, 150, 200, 250, 300, 350, 400], "Ru in a cycle": [0, 0, 0, 0, 0, -0.17, -1.1], "Ru from the precursor alone, with no sink for its carbon": [0, 0, 0, 0, 0, 0, 0], "Ru from the precursor alone, if its residues can form solids, and its carbon graphite, with no barrier": [0, 0, 0, 0, 0, 0, 0], "C left in broken ligands by its first dose": [0, 0, 0, 0, 0, 0, 0], "at_325_°C_where_the_cycles_give_no_growth": {"left_on_each_nm2": {"O*": 3.6}}}, "rev-vdW-DF2, if every adsorbate crowds every other": {"50 to 225 °C": "no growth of Ru, with solid RuO2 favoured", "250 to 450 °C": "no growth of Ru, with solid C favoured", "475 to 650 °C": "self-limited growth, with solid C favoured"}}, "one_simulated_cycle": {"about": "Cycle 3 of rev-vdW-DF2's simulation at 300 °C, on each nm². Only the largest amounts are given.", "doses": [{"dose": "Ru(EtCp)(dmpd)", "gases_given_off_less_taken_up": {"H2(g)": 8.3, "Ru(EtCp)(dmpd)(g)": -1.3}, "left_after_its_purge": {"O*": 3.7, "CCHCHC*": 1.8, "CH2C(C)CHC*": 0.71, "CCHCHC(C)CHC*": 0.45, "CH3C(C)CHC(C)C*": 0.43, "CH3C(C)CHCC*": 0.17}}, {"dose": "O2", "gases_given_off_less_taken_up": {"O2(g)": -25, "CO2(g)": 18, "H2(g)": 4.1, "H2O(g)": 0.76}, "left_after_its_purge": {"O*": 16}}, {"dose": "H2", "gases_given_off_less_taken_up": {"H2(g)": -12, "H2O(g)": 12}, "left_after_its_purge": {"O*": 3.7}}]}, "simulated_window_up_to_400_°C": {"rev-vdW-DF2": "200 to 400 °C", "r²SCAN+rVV10": "225 to 400 °C", "optB88-vdW": "225 to 400 °C", "RPBE": "none", "agreement": "The functionals disagree on whether there is one.", "rev-vdW-DF2, if every adsorbate crowds every other": "none", "what the precursor's own deposition leaves of each window if its carbon can also become graphite with no barrier": {"rev-vdW-DF2": "200 to 225 °C", "r²SCAN+rVV10": "225 to 250 °C", "optB88-vdW": "225 °C"}, "caveat": "Within rev-vdW-DF2's window, a long dose of the precursor by itself favours solid C. It might go on decomposing on that solid, which the model can't show, so a real window may end far lower.", "solids_within_a_cycle": "At 300 °C rev-vdW-DF2 favours solid C after Ru(EtCp)(dmpd), by 0.68 eV an atom; and RuO2 after O2, by 0.68 eV an atom. The model keeps such atoms on top, for another dose to remove, so a real film may be less pure, or that solid."}}